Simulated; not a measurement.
{"formula": "TaMnIrAl", "space_group": "F-43m", "property": "band gap under pressure", "method": {"name": "r²SCAN, from cells of slightly less and more volume with the shape and atoms relaxed, at 0 K", "program": "dft", "known_error": "In our tests of r²SCAN on nine mostly stiff crystals without moments, the gap's dE/d ln V was on average 1.0 eV from the measured one and its dE/dP 7 meV per GPa, though a soft crystal's error per GPa can be many times that."}, "notes": ["The slopes leave out spin–orbit coupling, which can change them.", "The remaining notes are on the crystal's structure and ground state.", "In an intermetallic compound, boride, carbide or silicide of a transition metal, the gap in r²SCAN can be too wide as well as too narrow."], "structure": {"cell": {"a": 6.078}, "sites": [["Ta", "4a", 0, 0, 0], ["Mn", "4c", 0.25, 0.25, 0.25], ["Ir", "4d", 0.75, 0.75, 0.75], ["Al", "4b", 0.5, 0.5, 0.5]], "relaxed_in": "r²SCAN", "starting_structure": "a calculated one from the Open Quantum Materials Database"}, "values": {"gap_slope_with_pressure_meV_per_GPa": -7.2, "gap_slope_with_log_volume_eV": 1.82, "least_direct_gap_slope_with_log_volume_eV": 1.91, "hydrostatic_bulk_modulus_GPa": 253}, "ground_state": {"method": "r²SCAN", "program": "dft", "energy_above_hull_meV_per_atom": 0, "band_gap_eV": 0.28, "band_gap_with_spin_orbit_eV": 0.27, "magnetic_order": "none"}, "notes_on_the_results": {"notes": ["With 1% less and more volume (steps of 0.01 in ln V), and the shape and atoms relaxed, the pressure changes by +2.58 and −2.47 GPa, which is a bulk modulus of 253 GPa.", "The r²SCAN gap changes by −18 meV when squeezed and by +18 meV when stretched, so dE/d ln V is 1.82 eV and dE/dP is −7.2 meV per GPa.", "The least direct gap changes by −19 meV when squeezed and by +19 meV when stretched, so its dE/d ln V is 1.91 eV and its dE/dP is −7.5 meV per GPa."]}, "run_times": {"this_property": ["r²SCAN relaxation in a fixed cell, 3 runs (4 atoms, 9×9×9 k-mesh, 1 step): 7 s each on 4 vCPUs (AMD EPYC), summing to 21 s.", "r²SCAN single point with band energies, 2 runs (4 atoms, bands at 84 k-points): 7 s (7×7×7 k-mesh) and 8 s (432 k-points) on 4 vCPUs (AMD EPYC).", "Together these used 2.4 vCPU-minutes."]}}